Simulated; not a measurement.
{"formula": "InCr4Se8", "space_group": "F-43m", "property": "relaxed structure and formation energy", "method": {"name": "r²SCAN", "program": "dft", "known_error": "On magnetic metals in our tests, it missed measured formation enthalpies by 0.08 eV per atom and volumes by 2% on average. Its competing phases and elements may have used any of our builds. Put on one zero, their energies agreed within 0.13 meV per atom in nine of ten, but about one magnetic run in fifty ended in another state."}, "notes": ["A learned potential took the relaxation's first steps, and DFT finished it. No distortion of lower symmetry was looked for, except any that an order of spins or orbitals brings, so the crystal may be unstable against one.", "The hull is built from a list of measured and predicted phases of these elements, in the same method. Most of those were relaxed by a learned potential and then loosely by DFT, which in a few left the potential's cell as it was.", "In our tests the cohesive energies of 22 transition metals missed by 0.4 eV per atom on average, and a compound carries its elements' errors in proportion.", "The states at the Fermi level are averaged over about 0.1 eV.", "A label such as Se1 counts that element's sites, in the structure's order.", "Our list of phases has no other structure of this formula, so none was compared.", "Without a U, r²SCAN can turn an insulating sulfide or selenide with moments into a metal, as r²SCAN did GaV₄S₈ in our tests, though most such metals had no gap in HSE06 either.", "r²SCAN can give a metal moments that are too large, or that the real one lacks, and can choose the wrong order."], "structure": {"cell": {"a": 10.605}, "sites": [["In", "4a", 0, 0, 0], ["Cr", "16e", 0.3828, 0.3828, 0.3828], ["Se", "16e", 0.1397, 0.1397, 0.1397], ["Se", "16e", 0.6176, 0.6176, 0.6176]], "relaxed_in": "r²SCAN", "before_relaxation": {"source": "a calculated one from the Alexandria database", "space_group": "F-43m", "cell": {"a": 10.648}, "sites": [["In", "4a", 0, 0, 0], ["Cr", "16e", 0.3836, 0.3836, 0.3836], ["Se", "16e", 0.141, 0.141, 0.141], ["Se", "16e", 0.6173, 0.6173, 0.6173]]}}, "values": {"formation_energy_eV_per_atom": -0.775, "energy_above_hull_meV_per_atom": 0, "cohesive_energy_eV_per_atom": 3.59, "band_gap_eV": 0.0, "states_at_fermi_level_per_eV_per_atom": 0.61, "unenhanced_sommerfeld_coefficient_mJ_per_K2_per_mol_of_atoms": 1.43, "density_g_per_cm3": 5.32, "volume_Å3_per_atom": 22.94, "magnetic_order": "ferromagnetic", "kind_of_order_is_decided_in_this_method": true, "net_moment_μB_per_formula_unit": 11.0, "dimensions_of_bonding": 3, "is_polar": false, "nearest_neighbours_Å": {"Cr–Se": 2.49, "In–Se": 2.57}, "neighbours": {"In": "4 Se at 2.57 Å [InSe₄ tetrahedron]", "Cr": "6 Se (3 at 2.49 and 3 at 2.60 Å) [CrSe₆ octahedron, angles 79 to 95°]", "Se1": "1 In at 2.57 Å and 3 Cr at 2.60 Å", "Se2": "3 Cr at 2.49 Å"}, "shortest_distances_of_other_pairs_Å": {"Cr–Cr": 3.52}, "lowest_mixture_of_other_formulas": [{"formula": "Cr2Se3", "space_group": "R-3", "share_of_atoms": 0.769, "formation_energy_eV_per_atom": -0.834, "structure_is_from": "the Materials Project"}, {"formula": "In2Se3", "space_group": "P6_1", "share_of_atoms": 0.192, "formation_energy_eV_per_atom": -0.692, "structure_is_from": "the Materials Project"}, {"formula": "Se", "share_of_atoms": 0.038}], "energy_above_that_mixture_meV_per_atom": -1}, "notes_on_the_results": {"notes": ["Through its 4 Se, In shares corners with 12 Cr. Through its 6 Se, Cr shares edges with 6 Cr, and corners with 3 In.", "The formation energy is relative to tetragonal In, antiferromagnetic bcc Cr and trigonal Se.", "The relaxed crystal is itself among the listed phases, one from Alexandria.", "Its Fermi level lies about 0.1 eV below a gap of about 0.4 eV, with 1 hole between them for every 13 atoms."]}, "run_times": {"relaxation_and_ground_state": ["The learned potential PET-OMat, first guess at the structure, which DFT may not use (13 atoms): 13 s on 4 vCPUs (AMD EPYC).", "r²SCAN single point, 11 runs: from 18 s (13 atoms, 6×6×6 k-mesh, spin-polarised, light settings) to 4.6 min (26 atoms, 256 k-points, spin-polarised) on 4 vCPUs, summing to 14 min.", "r²SCAN relaxation, 2 runs (spin-polarised): 42 s (13 atoms, 5×5×5 k-mesh, 5 steps) and 1.8 min (26 atoms, 64 k-points, 6 steps) on 4 vCPUs.", "r²SCAN single point with band energies (13 atoms, 8×8×8 k-mesh, bands at 47 k-points, spin-polarised): 18 s on 16 vCPUs (AMD EPYC 9R45).", "r²SCAN single point with band energies (13 atoms, 8×8×8 k-mesh, bands at 2 k-points, spin-polarised): 36 s on 4 vCPUs (Intel Xeon 6975P-C).", "Together these used 74 vCPU-minutes."]}}